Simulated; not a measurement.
{"formula": "SrCoTeO6", "space_group": "C2", "property": "Bader charges", "method": {"name": "r²SCAN+U (U = 2.3 eV on Co), with Bader's analysis of the density", "program": "our DFT code", "known_error": "In our tests on over 100 crystals, our DFT code's and VASP's mean charges of an element differed by 0.01 e in the median, and by about 0.3 e at most, in perchlorates, where our DFT code's match a calculation with all the electrons."}, "notes": ["A Bader charge is not an oxidation state: in a salt it's usually smaller, and in an alloy it also counts how the atoms share the space.", "Our own script averages the atoms' charges, and gives any maximum of the density on a bond between two like atoms of a non-metal or metalloid to those atoms.", "The values leave out spin–orbit coupling.", "The remaining notes are on the crystal's structure and ground state.", "The crystal's structure is within 0.1 Å of space group P312.", "In our tests on oxides, the gap in r²SCAN with a U missed measured ones by 0.5 eV on average, and was about as often too wide as too narrow.", "r²SCAN+U can choose the wrong magnetic order, or give one to a crystal that really has none.", "With a U, an order of the d orbitals can distort a crystal far more than it really does."], "caution": "The crystal's structure or ground state is in some doubt; see the notes after the results.", "structure": {"cell": {"a": 5.056, "b": 8.673, "c": 5.443, "beta": 90.57}, "sites": [["Sr", "2a", 0, 0, 0], ["Co", "2b", 0, 0.6701, 0.5], ["Te", "2b", 0, 0.3322, 0.5], ["O", "4c", 0.1192, 0.5028, 0.6969], ["O", "4c", 0.1841, 0.8059, 0.697], ["O", "4c", 0.1941, 0.1877, 0.6987]], "relaxed_in": "r²SCAN+U (U = 2.3 eV on Co)", "starting_structure": "a calculated one from the Alexandria database"}, "values": {"mean_charges_e": {"Sr": 1.72, "Co": 1.7, "Te": 3.4, "O": -1.14}, "mean_basin_volumes_Å3": {"Sr": 17.6, "Co": 6.7, "Te": 8.6, "O": 14.4}}, "ground_state": {"method": "r²SCAN+U", "program": "our DFT code", "energy_above_hull_meV_per_atom": 2, "magnetic_order": "antiferromagnetic", "kind_of_order_is_decided_in_this_method": false}, "notes_on_the_results": {"notes": ["The remaining notes are on the crystal's structure and ground state.", "The crystal's relaxation began in space group P312 with 9 atoms in the primitive cell, and didn't keep that symmetry.", "The magnetic order is undecided, since the lowest states are too close to rank with confidence.", "The gap depends on the order: in r²SCAN+U and on the same k-points, another state, with a net moment of 1.0 μB per formula unit, has a gap that is 0.08 eV narrower."]}, "run_times": {"this_property": ["Our DFT code, r²SCAN+U single point with Bader charges (18 atoms, 180 k-points, spin-polarised): 46 s on 16 vCPUs (AMD EPYC)."]}}